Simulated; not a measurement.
{"formula": "CeMgTcN3", "space_group": "P2_1/m", "property": "orbital make-up of the electronic states", "method": {"name": "r²SCAN, with Löwdin's projections of the states", "program": "our DFT code", "known_error": "In our tests on 61 crystals, our DFT code and VASP agreed within 0.05 eV on a centre and 1 point on a share nine times in ten, but another choice of orbitals often changes a share by 10 to 60% of itself, and typically moves a centre by 0.1 eV, or by 0.3 for an early metal's d and 0.7 for a metal's p."}, "notes": ["Our DFT code projects the states on free atoms' orbitals, made orthogonal by Löwdin's method, and our own script averages over energy, so counts and shares are approximate.", "A shell's centre is the mean energy of the middle 80% of its filled states, over all its element's atoms, and its marks are the means around their 10% and 90% points. Its count includes its share of the bonds, so a formally empty shell has one too.", "What a shell has below the lowest energy that is counted, as in the 2s bands of N, O and F, is left out, so its count can be short.", "Energies are from the valence-band top, and states are counted down to −12 eV. A shell may have gaps between its marks, so its centre is a mean and needn't be a level. Weight in a distant band can pull a mark far out, and the centre too.", "The shares of the highest filled and the lowest empty state are means over any states that are degenerate with them. Those within 0.3 eV can differ, since a flatter band nearby can outweigh that state.", "The rest of the states lies in shells that aren't named, such as most elements' outer s, or in no orbital, as between the atoms. Most metals' empty p shells aren't projected on, so their neighbours' counts and shares take in part of that weight.", "The d shell of Ce is wide enough to take in part of the neighbours' states, so its weight in the filled states can be too high.", "These states are calculated without spin–orbit coupling, which would split Ce 4f."], "caution": "The crystal's structure or ground state is in some doubt; see the notes after the results.", "values": {"filled_shells": {"Ce 5d": {"electrons_per_atom": 1.7, "centre_eV": -3.86, "lower_mark_eV": -6.1, "upper_mark_eV": -1.4}, "Ce 4f": {"electrons_per_atom": 1.0, "centre_eV": -1.67, "lower_mark_eV": -4.1, "upper_mark_eV": -0.1}, "Tc 4d": {"electrons_per_atom": 5.4, "centre_eV": -3.6, "lower_mark_eV": -6.1, "upper_mark_eV": -0.6}, "N 2p": {"electrons_per_atom": 4.1, "centre_eV": -3.63, "lower_mark_eV": -5.9, "upper_mark_eV": -1.4}}, "shares_within_0.3_eV_of_the_valence_band_top_percent": {"Tc 4d": 45, "Ce 4f": 23, "N 2p": 21, "Ce 5d": 4, "the rest": 7}, "shares_within_0.3_eV_of_the_conduction_band_bottom_percent": {"Ce 4f": 76, "Tc 4d": 15, "N 2p": 4, "Ce 5d": 3, "the rest": 2}, "shares_of_the_highest_filled_state_percent": {"Tc 4d": 45, "Ce 4f": 25, "N 2p": 23, "Ce 5d": 2, "the rest": 5}, "shares_of_the_lowest_empty_state_percent": {"Ce 4f": 48, "Tc 4d": 31, "N 2p": 9, "Ce 5d": 5, "the rest": 7}}, "structure": {"cell": {"a": 5.699, "b": 3.162, "c": 8.422, "beta": 106.98}, "sites": [["Ce", "2e", 0.0304, 0.25, 0.2153], ["Mg", "2e", 0.6415, 0.25, 0.4191], ["Tc", "2e", 0.5039, 0.25, 0.876], ["N", "2e", 0.1852, 0.25, 0.6743], ["N", "2e", 0.2546, 0.25, 0.0081], ["N", "2e", 0.6553, 0.25, 0.6723]], "relaxed_in": "r²SCAN", "starting_structure": "a calculated one from the Alexandria database"}, "ground_state": {"method": "r²SCAN", "program": "our DFT code", "energy_above_hull_meV_per_atom": 73, "magnetic_order": "none"}, "notes_on_the_results": {"notes": ["The remaining notes are on the crystal's structure and ground state.", "In r²SCAN, a gap as narrow as this crystal's is often half the real one, or less."]}, "run_times": {"this_property": ["Our DFT code, r²SCAN single point with density of states (12 atoms, 216 k-points, 1,260-point k-mesh for the density of states): 18 s on 16 vCPUs (AMD EPYC)."]}}